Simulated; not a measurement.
{"formula": "CaCu", "space_group": "Cmcm", "property": "Bader charges", "method": {"name": "r²SCAN, with Bader's analysis of the density", "program": "our DFT code", "known_error": "In our tests on over 100 crystals, our DFT code's and VASP's mean charges of an element differed by 0.01 e in the median, and by about 0.3 e at most, in perchlorates, where our DFT code's match a calculation with all the electrons."}, "notes": ["A Bader charge is not an oxidation state: in a salt it's usually smaller, and in an alloy it also counts how the atoms share the space.", "Our own script averages the atoms' charges, and gives any maximum of the density on a bond between two like atoms of a non-metal or metalloid to those atoms.", "Electrons between the atoms, as in an electride, count as an atom's unless the density has a maximum there."], "structure": {"cell": {"a": 4.161, "b": 10.741, "c": 4.223}, "sites": [["Ca", "4c", 0, 0.1419, 0.25], ["Cu", "4c", 0, 0.4424, 0.25]], "relaxed_in": "r²SCAN", "starting_structure": "a calculated one from the Open Quantum Materials Database"}, "values": {"mean_charges_e": {"Ca": 1.3, "Cu": -1.3}, "mean_basin_volumes_Å3": {"Ca": 16.3, "Cu": 30.9}}, "ground_state": {"method": "r²SCAN", "program": "our DFT code", "energy_above_hull_meV_per_atom": 0, "magnetic_order": "none"}, "run_times": {"this_property": ["Our DFT code, r²SCAN single point with Bader charges (4 atoms, 2,304 k-points): 16 s on 4 vCPUs (AMD EPYC)."]}}